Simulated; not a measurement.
{"formula": "FeGaCl6", "space_group": "Cm", "property": "effective masses", "method": {"name": "r²SCAN+U+rVV10 without spin–orbit coupling or phonons, as the bare bands' conductivity masses, averaged over each edge's carriers at 300 K", "program": "The DFT code and BoltzTraP2 26.3.1"}, "notes": ["A carrier's mass is the harmonic mean over directions.", "The distance to the next band is the least at one k-point, among the states within 0.1 eV of the edge.", "The moments are held in their order, which a real crystal may have lost at 300 K. Another order, even of nearly the same energy, can halve or double a heavy mass.", "Values are capped at 50 mₑ. A heavier mass is only rough, and the interpolation's noise can make it far too light.", "These masses can depend strongly on the U, and with the same U two codes differed by a quarter in one of our tests. Real carriers in such a crystal may hop as small polarons, which are left out.", "The remaining notes are on the crystal's structure and ground state.", "In our tests on five chlorides and bromides, the gap in r²SCAN with a U was up to 1.5 eV too narrow.", "r²SCAN+U+rVV10 can choose the wrong magnetic order, or give one to a crystal that really has none."], "caution": "Some of these results are doubtful; see the notes after them.", "structure": {"cell": {"a": 11.925, "b": 6.742, "c": 6.931, "beta": 125.12}, "sites": [["Fe", "2a", 0, 0, 0], ["Ga", "2a", 0.3164, 0, 0.4648], ["Cl", "2a", 0.3563, 0, 0.8063], ["Cl", "2a", 0.4774, 0, 0.4211], ["Cl", "2a", 0.8252, 0, 0.0115], ["Cl", "2a", 0.9695, 0, 0.6619], ["Cl", "4b", 0.1598, 0.243, 0.2415]], "relaxed_in": "r²SCAN+U+rVV10 (U = 2.5 eV on Fe)", "starting_structure": "a calculated one from the Open Quantum Materials Database"}, "values": {"electron_mass_mₑ": 48, "electron_masses_by_direction_mₑ": {"along b": 17, "at 2° from c": "over 50", "at 2° from the normal to the bc plane": "over 50"}, "electron_density_of_states_mass_mₑ": 19, "effective_density_of_conduction_states_at_300_K_per_cm3": 2e+21, "distance_to_the_next_conduction_band_of_its_spin_eV": 0.0, "hole_mass_mₑ": 7.2, "hole_masses_by_direction_mₑ": {"along c": 3.3, "along b": 10, "normal to the bc plane": "over 50"}, "hole_density_of_states_mass_mₑ": 11, "effective_density_of_valence_states_at_300_K_per_cm3": 9.3e+20, "distance_to_the_next_valence_band_of_its_spin_eV": 0.0}, "ground_state": {"method": "r²SCAN+U+rVV10", "program": "dft", "energy_above_hull_meV_per_atom": 56, "magnetic_order": "antiferromagnetic"}, "notes_on_the_results": {"notes": ["Electrons: 17.4 mₑ along b, 300 at 2° from c and 780 at 2° from the normal to the bc plane, with a harmonic mean of 48.3. Their density-of-states mass, with all bands and valleys, is 18.8 mₑ. At the edge's own wavevector, the next band of its spin lies 0.07 eV higher. Among the states within 0.1 eV of the edge, that vertical distance falls to zero.", "Holes: 3.34 mₑ along c, 10.2 along b and 55 normal to the bc plane, with a harmonic mean of 7.21. Their density-of-states mass, with all bands and valleys, is 11.1 mₑ. At the edge's own wavevector, the next band of its spin lies 0.01 eV lower. Among the states within 0.1 eV of the edge, that vertical distance falls to zero.", "The magnetic cell is twice as large as the crystal's primitive cell. That folds the bands, so the next band can be the same one, brought from another wavevector."], "on_the_method": {"known_error": "We have no test on magnets or on crystals of molecules or on bands as narrow as its electrons' and holes', whose masses depend strongly on the functional and the U, and whose real carriers often hop as small polarons."}}, "run_times": {"this_property": ["r²SCAN+U+rVV10 single point with band energies, 6 runs (16 atoms, 90 k-points, spin-polarised): from 17 s (bands at 1 k-point) to 2.6 min (bands at 320 k-points) on 16 vCPUs (Intel Xeon), summing to 7.5 min.", "BoltzTraP2, band interpolation and Boltzmann transport (16 atoms, 28 bands, 412 irreducible k-points): 8 s on 4 vCPUs (AMD EPYC).", "Together these used 2.0 vCPU-hours."]}}